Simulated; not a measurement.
{"formula": "Ca2Rh2In", "space_group": "Immm", "property": "relaxed structure and formation energy", "method": {"name": "r²SCAN", "program": "dft", "known_error": "On alloys and other crystals with few anions or none in our tests, it missed measured formation enthalpies by 0.05 eV per atom and volumes by 1.5% on average. Its competing phases and elements may have used one too. Put on one zero, their energies agreed within 0.13 meV per atom in nine of ten, but about one magnetic run in fifty ended in another state."}, "notes": ["A learned potential took the relaxation's first steps, and DFT finished it. No distortion of lower symmetry was looked for, except any that an order of spins or orbitals brings, so the crystal may be unstable against one.", "The hull is built from a list of measured and predicted phases of these elements, in the same method. Most of those were relaxed by a learned potential and then loosely by DFT, which in a few left the potential's cell as it was.", "In our tests the cohesive energies of 22 transition metals missed by 0.4 eV per atom on average, and a compound carries its elements' errors in proportion.", "The states at the Fermi level are averaged over about 0.1 eV.", "The formation energy is relative to fcc Ca, fcc Rh and tetragonal In.", "Our list of phases has no other structure of this formula, so none was compared."], "values": {"formation_energy_eV_per_atom": -0.574, "energy_above_hull_meV_per_atom": 0, "cohesive_energy_eV_per_atom": 4.06, "band_gap_eV": 0.0, "states_at_fermi_level_per_eV_per_atom": 0.34, "unenhanced_sommerfeld_coefficient_mJ_per_K2_per_mol_of_atoms": 0.8, "density_g_per_cm3": 6.07, "volume_Å3_per_atom": 21.92, "magnetic_order": "none", "dimensions_of_bonding": 3, "is_polar": false, "nearest_neighbours_Å": {"Rh–Rh": 2.57, "Rh–In": 2.69, "Ca–Rh": 3.06}, "neighbours": {"Ca": "6 Rh (4 at 3.06 and 2 at 3.08 Å), 4 In (2 at 3.36 and 2 at 3.44 Å) and 5 Ca (1 at 3.58 and 4 at 3.71 Å)", "Rh": "1 Rh at 2.57 Å, 2 In at 2.69 Å and 6 Ca (4 at 3.06 and 2 at 3.08 Å)", "In": "4 Rh at 2.69 Å and 8 Ca (4 at 3.36 and 4 at 3.44 Å) [distorted icosahedron]"}, "lowest_mixture_of_other_formulas": [{"formula": "Ca3Rh2In2", "space_group": "Pbcm", "share_of_atoms": 0.7, "formation_energy_eV_per_atom": -0.577, "structure_is_from": "Alexandria"}, {"formula": "CaRh2", "space_group": "P6_3/mmc", "share_of_atoms": 0.3, "formation_energy_eV_per_atom": -0.448, "structure_is_by_analogy": true}], "energy_above_that_mixture_meV_per_atom": -36}, "structure": {"cell": {"a": 4.248, "b": 5.875, "c": 8.786}, "sites": [["Ca", "4i", 0, 0, 0.296], ["Rh", "4g", 0, 0.2809, 0], ["In", "2b", 0, 0.5, 0.5]], "relaxed_in": "r²SCAN", "before_relaxation": {"source": "a calculated one from the Open Quantum Materials Database", "space_group": "Immm", "cell": {"a": 4.285, "b": 5.944, "c": 8.779}, "sites": [["Ca", "4i", 0, 0, 0.2962], ["Rh", "4g", 0, 0.2806, 0], ["In", "2b", 0, 0.5, 0.5]]}}, "notes_on_the_results": {"notes": ["The relaxed crystal is itself among the listed phases, one from OQMD.", "No lower state came from starting with parallel spins."]}, "run_times": {"relaxation_and_ground_state": ["The learned potential PET-MAD, first guess at the structure, which DFT may not use (5 atoms): 12 s on 4 vCPUs (Intel Xeon).", "r²SCAN single point, 5 runs (5 atoms): from 6 s (288 k-points, light settings) to 29 s (864 k-points) on 4 vCPUs (AMD EPYC), summing to 66 s.", "r²SCAN relaxation (5 atoms, 432 k-points, 5 steps): 17 s on 4 vCPUs (AMD EPYC).", "r²SCAN single point with band energies (5 atoms, 576 k-points, bands at 322 k-points): 28 s on 4 vCPUs (AMD EPYC).", "Together these used 8.2 vCPU-minutes."]}}